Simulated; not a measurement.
{"material": "amorphous SiO₂/largely crystalline HfO₂ with an oxide layer of 50% Pa and 50% Ti, at 3.6×10¹⁴ cations/cm²", "family": "thinner and thicker dipole layers between amorphous silica and largely crystalline hafnia", "design": {"dopant": "Pa", "codopant": "Ti", "share": 50, "cations": 4}, "added_cations_1e14_per_cm2": {"Pa": 1.81, "Ti": 1.81}, "method": "Learned potentials made this structure. NEP89 quenched the two films, and PET-MAD relaxed them, and then, with every mass set to 25 u, melted the middle of the stack at 5000 K, held it at 3200 K for 4.5 ps, cooled it to 1400 K in 9 ps and then to 100 K, and relaxed it. r²SCAN at 500 eV (PAW, Γ point, dipole correction) then relaxed it for up to 12 steps, towards 0.12 eV/Å. Atoms tagged 0 stayed where the potentials put them, and those tagged 2 moved as one body. The undoped stacks' and crystalline oxides' values were calculated beforehand in the DFT code, with the same PAW files. A threshold shift is the vacuum step of a blank, which is the same stack with a layer of HfO₂, less this stack's. The blank's layer has as many cations as this one. What HSE06 adds to the blank is taken from a blank with eight. No cell was tested for whether bonds still join the silica to the hafnia.", "check_against_measurements": "At this dose the method failed its check. With La, Al and Y, mean shifts from the blank were 0.165 V off, where predicting no shift gives 0.166, though the three came out in the measured order. From the stack with no layer, which wasn't the check's zero, they were 0.05 V off. The measured values were interpolated or scaled from other doses, and the other elements and quantities are unchecked at this one. No measured shift was compared for Pa. Measured with Ti alone, in other stacks: about +0.25 V for 1 nm of its oxide (Maeng et al., Applied Physics Letters 96, 082905, 2010).", "limits": "There is no silicon channel, gate metal or fixed charge, and the layer was put at the interface by hand. The potentials have no explicit long-range electrostatics. PET-MAD's energies favour large dipoles more than r²SCAN's do, so it probably exaggerates differences between layers. The slab's free faces can set its gap. The melt's height is fixed by an assumed volume for each oxide, which the added thickness mostly repeats.", "note": "This is one small glass. Its step scatters from glass to glass by 0.6 to 1.2 V, depending on the layer, so only the mean of many is a prediction. A state's shares are as the DFT code divides it among the atoms, and another division would give other shares.", "zero_of_the_shifts": "The blank only adds HfO₂ to HfO₂, which should shift nothing, yet its vacuum step lies 0.21 ± 0.05 V from that of the stack with no layer, for an unknown cause. So the zero of these shifts is unsure by about that much, and those from the blank were mostly more negative than the measured ones. This layer's mean shift is negative from the blank and positive from the stack with no layer, so the calculation doesn't show which way it moves a threshold.", "threshold_shift_of_all_cells_V": {"mean": -0.113, "standard_error": 0.058, "cells": 128, "mean_from_the_stack_with_no_layer": 0.1}, "r2SCAN": {"vacuum_step_hafnia_less_silica_eV": -1.454, "slab_gap_eV": 3.125, "highest_filled_state_shares": {"O": 0.95, "Si": 0.0, "Hf": 0.05, "Ti": 0.01, "Pa": 0.0}, "lowest_empty_state_shares": {"O": 0.09, "Si": 0.0, "Hf": 0.0, "Ti": 0.0, "Pa": 0.9}, "threshold_shift_V": 1.163, "largest_force_left_eV_per_angstrom": 0.096, "dopants": {"Pa": {"effective_coordination_number": 5.26, "oxygen_bond_angstrom": 2.156, "share_of_its_oxygens_on_Si": 0.36, "share_of_its_oxygens_on_Hf": 0.55}, "Ti": {"effective_coordination_number": 3.92, "oxygen_bond_angstrom": 1.822, "share_of_its_oxygens_on_Si": 0.12, "share_of_its_oxygens_on_Hf": 0.75}}, "Si_O_Si_bridges": 45, "oxygens_on_one_Si": 6, "O_O_bonds": 0}, "structure_from_the_learned_potentials": {"cell_angstrom": [10.5, 10.5, 28.0], "elements": "O O O O Si O O Si O Si O Si O O O O O Si Si O O Si Si Si O Si O O O Si O O O Si Si O O O Si O Si O O Si O Si O O Si O O O O O Si O O O O O O Si O Si Si O O O Si O O Si O O Hf O O O O O Hf O Hf Hf O O O Hf Hf O Hf Hf O O Hf Hf O O O O O O O O O Hf O O Hf Hf O O O O O O O Hf O O O Hf Hf Hf O Hf Hf O O O Hf O O O Hf O O O Hf O Hf O Hf O O O O O O O O O Ti Pa Ti Pa O", "tags": "1110101011001110101010100111111101010000011100000000000110011100111100011122121222121121222221111111221212212122121121211121112222122112211121221111111111111", "positions_angstrom": [[3.874, 5.141, 11.805], [7.674, 8.319, 9.731], [9.722, 2.428, 12.163], [5.884, 2.443, 5.618], [0.724, 2.368, 11.541], [0.564, 1.267, 5.533], [7.015, 2.034, 12.002], [8.22, 1.629, 8.418], [8.759, 6.0, 9.467], [4.508, 4.886, 10.338], [4.979, 0.571, 7.384], [3.121, 4.092, 7.801], [5.266, 6.275, 9.894], [10.388, 8.241, 12.74], [7.881, 8.208, 18.916], [8.508, 2.124, 5.379], [7.906, 9.492, 12.111], [9.2, 8.319, 5.995], [1.629, 8.334, 9.223], [8.0, 7.351, 5.389], [5.658, 0.924, 9.98], [5.835, 0.018, 8.637], [7.246, 8.267, 11.317], [1.862, 1.843, 8.895], [3.276, 1.653, 5.749], [4.581, 7.612, 9.182], [8.48, 2.019, 9.918], [3.296, 4.774, 9.256], [0.661, 7.436, 10.187], [0.465, 7.081, 11.806], [8.008, 4.243, 11.261], [1.446, 9.812, 9.899], [7.012, 6.582, 7.666], [8.621, 5.699, 11.057], [3.934, 6.487, 6.288], [3.108, 7.871, 9.815], [9.583, 1.3, 7.615], [5.411, 6.386, 5.594], [4.66, 1.943, 6.568], [0.157, 7.94, 5.346], [6.974, 6.236, 6.065], [1.409, 0.987, 12.064], [2.986, 1.363, 10.002], [8.34, 2.687, 11.362], [1.915, 0.639, 7.804], [9.534, 1.0, 6.012], [1.792, 3.168, 7.933], [2.84, 7.321, 5.429], [8.152, 7.243, 8.627], [7.395, 0.229, 8.23], [2.162, 9.77, 5.543], [4.149, 7.168, 7.73], [7.429, 4.682, 5.747], [3.195, 5.057, 6.513], [1.643, 8.293, 5.926], [4.675, 1.601, 12.436], [10.06, 5.732, 11.762], [9.048, 9.944, 5.744], [7.467, 2.858, 7.66], [7.702, 6.787, 11.804], [2.816, 4.472, 14.1], [5.572, 2.018, 11.169], [4.41, 3.12, 7.657], [1.981, 0.748, 6.158], [2.461, 4.869, 12.584], [0.634, 2.214, 9.92], [5.356, 9.01, 8.933], [1.578, 3.686, 11.935], [7.337, 3.072, 6.052], [9.196, 7.953, 7.598], [1.437, 8.235, 7.523], [2.335, 0.169, 10.98], [7.706, 7.997, 14.578], [0.238, 0.605, 18.592], [2.198, 0.534, 22.226], [0.446, 6.932, 22.65], [3.908, 8.74, 19.041], [2.202, 9.78, 20.642], [3.968, 3.384, 18.895], [5.699, 9.788, 20.638], [9.198, 0.535, 22.224], [5.699, 7.261, 20.839], [9.227, 9.713, 18.471], [5.698, 0.538, 22.222], [0.412, 8.606, 18.974], [5.749, 1.334, 17.047], [5.698, 2.011, 20.832], [3.754, 2.201, 17.101], [7.45, 8.374, 21.122], [7.449, 4.492, 22.595], [5.698, 5.787, 22.227], [0.45, 3.12, 21.124], [3.95, 4.491, 22.599], [7.519, 0.452, 18.707], [7.373, 7.772, 16.486], [4.072, 7.503, 17.422], [2.567, 8.961, 16.844], [8.823, 6.557, 16.908], [7.463, 0.552, 14.495], [5.72, 6.377, 16.952], [0.449, 4.49, 22.595], [9.199, 7.256, 20.829], [8.725, 9.383, 16.585], [7.452, 6.934, 22.649], [0.547, 5.861, 18.616], [7.45, 3.124, 21.121], [2.199, 7.253, 20.836], [5.638, 8.938, 17.097], [3.948, 8.372, 21.126], [9.098, 6.31, 18.81], [7.449, 9.742, 22.597], [0.447, 9.74, 22.593], [7.324, 5.59, 18.992], [2.199, 2.003, 20.834], [0.648, 3.287, 19.038], [3.768, 0.73, 18.604], [3.947, 6.933, 22.654], [5.611, 4.828, 18.453], [9.2, 2.006, 20.834], [3.815, 1.137, 15.2], [2.072, 3.47, 16.916], [0.436, 2.253, 17.436], [3.948, 3.124, 21.124], [5.51, 0.791, 14.081], [0.355, 10.423, 14.798], [2.045, 9.985, 18.528], [2.198, 5.784, 22.227], [5.698, 4.539, 20.64], [3.948, 1.683, 22.65], [3.95, 9.741, 22.599], [2.255, 10.171, 15.206], [7.448, 1.685, 22.648], [9.196, 9.784, 20.639], [7.013, 3.14, 18.792], [5.508, 10.252, 18.552], [9.2, 4.533, 20.638], [0.449, 1.681, 22.653], [4.652, 6.489, 14.373], [2.167, 4.846, 18.498], [4.849, 3.901, 16.452], [9.198, 5.786, 22.221], [2.866, 6.049, 16.578], [0.45, 8.369, 21.121], [2.201, 4.532, 20.643], [5.639, 8.279, 11.522], [5.102, 9.452, 14.035], [5.326, 3.494, 10.485], [1.965, 0.945, 16.918], [3.294, 9.723, 11.802], [9.045, 2.3, 16.836], [1.861, 6.407, 12.424], [2.544, 8.509, 14.194], [3.922, 5.19, 15.375], [8.97, 9.578, 14.02], [7.429, 1.927, 17.606], [4.031, 8.009, 12.886], [3.934, 6.027, 18.849]]}, "structure_after_r2SCAN": {"cell_angstrom": [10.5, 10.5, 28.0], "elements": "O O O O Si O O Si O Si O Si O O O O O Si Si O O Si Si Si O Si O O O Si O O O Si Si O O O Si O Si O O Si O Si O O Si O O O O O Si O O O O O O Si O Si Si O O O Si O O Si O O Hf O O O O O Hf O Hf Hf O O O Hf Hf O Hf Hf O O Hf Hf O O O O O O O O O Hf O O Hf Hf O O O O O O O Hf O O O Hf Hf Hf O Hf Hf O O O Hf O O O Hf O O O Hf O Hf O Hf O O O O O O O O O Ti Pa Ti Pa O", "tags": "1110101011001110101010100111111101010000011100000000000110011100111100011122121222121121222221111111221212212122121121211121112222122112211121221111111111111", "positions_angstrom": [[3.864, 5.122, 11.781], [7.675, 8.325, 9.721], [9.732, 2.388, 12.157], [5.884, 2.443, 5.618], [0.724, 2.37, 11.51], [0.564, 1.267, 5.533], [7.007, 2.039, 11.999], [8.22, 1.629, 8.418], [8.741, 5.992, 9.473], [4.521, 4.9, 10.317], [4.979, 0.571, 7.384], [3.121, 4.092, 7.801], [5.27, 6.299, 9.904], [10.388, 8.322, 12.682], [7.917, 8.342, 18.664], [8.508, 2.124, 5.379], [7.949, 9.539, 12.064], [9.2, 8.319, 5.995], [1.633, 8.372, 9.21], [8.0, 7.351, 5.389], [5.661, 0.933, 9.975], [5.835, 0.018, 8.637], [7.265, 8.3, 11.31], [1.862, 1.843, 8.895], [3.276, 1.653, 5.749], [4.575, 7.62, 9.179], [8.468, 2.048, 9.915], [3.307, 4.79, 9.244], [0.612, 7.5, 10.132], [0.446, 7.157, 11.75], [8.041, 4.252, 11.325], [1.487, 9.852, 9.91], [7.012, 6.582, 7.666], [8.615, 5.716, 11.068], [3.934, 6.487, 6.288], [3.099, 7.874, 9.818], [9.583, 1.3, 7.615], [5.411, 6.386, 5.594], [4.66, 1.943, 6.568], [0.157, 7.94, 5.346], [6.974, 6.236, 6.065], [1.501, 1.046, 12.063], [3.023, 1.439, 9.97], [8.343, 2.688, 11.371], [1.915, 0.639, 7.804], [9.534, 1.0, 6.012], [1.792, 3.168, 7.933], [2.84, 7.321, 5.429], [8.152, 7.243, 8.627], [7.395, 0.229, 8.23], [2.162, 9.77, 5.543], [4.149, 7.168, 7.73], [7.429, 4.682, 5.747], [3.195, 5.057, 6.513], [1.643, 8.293, 5.926], [4.652, 1.689, 12.394], [10.056, 5.802, 11.763], [9.048, 9.944, 5.744], [7.467, 2.858, 7.66], [7.688, 6.808, 11.796], [2.61, 4.529, 14.001], [5.574, 2.053, 11.134], [4.41, 3.12, 7.657], [1.981, 0.748, 6.158], [2.395, 4.921, 12.46], [0.612, 2.141, 9.904], [5.349, 9.016, 8.924], [1.521, 3.75, 11.781], [7.337, 3.072, 6.052], [9.196, 7.953, 7.598], [1.437, 8.235, 7.523], [2.401, 0.238, 10.943], [7.677, 8.095, 14.476], [0.217, 0.793, 18.344], [2.198, 0.7, 22.002], [0.445, 7.098, 22.426], [3.91, 8.916, 18.818], [2.201, 9.946, 20.418], [3.958, 3.558, 18.696], [5.698, 9.954, 20.414], [9.197, 0.701, 22.0], [5.698, 7.427, 20.615], [9.25, 9.886, 18.25], [5.698, 0.704, 21.998], [0.437, 8.803, 18.756], [5.742, 1.475, 16.751], [5.698, 2.177, 20.608], [3.743, 2.361, 16.908], [7.449, 8.54, 20.898], [7.448, 4.658, 22.371], [5.697, 5.953, 22.003], [0.449, 3.286, 20.9], [3.949, 4.657, 22.374], [7.526, 0.61, 18.429], [7.379, 7.843, 16.387], [4.071, 7.661, 17.22], [2.604, 9.147, 16.621], [8.796, 6.563, 16.73], [7.482, 0.618, 14.445], [5.737, 6.543, 16.812], [0.448, 4.656, 22.371], [9.198, 7.422, 20.605], [8.823, 9.45, 16.366], [7.451, 7.1, 22.425], [0.56, 6.052, 18.496], [7.449, 3.29, 20.897], [2.198, 7.419, 20.612], [5.653, 9.093, 16.905], [3.947, 8.538, 20.902], [9.094, 6.412, 18.64], [7.448, 9.908, 22.373], [0.446, 9.906, 22.368], [7.3, 5.749, 18.853], [2.198, 2.169, 20.61], [0.64, 3.447, 18.8], [3.787, 0.907, 18.398], [3.946, 7.099, 22.43], [5.6, 4.995, 18.262], [9.199, 2.172, 20.61], [3.778, 1.336, 15.022], [2.085, 3.648, 16.692], [0.432, 2.438, 17.186], [3.947, 3.29, 20.9], [5.538, 0.896, 14.042], [0.357, 10.619, 14.665], [2.045, 10.16, 18.306], [2.197, 5.95, 22.003], [5.697, 4.705, 20.416], [3.947, 1.849, 22.426], [3.949, 9.907, 22.375], [2.26, 10.364, 14.992], [7.447, 1.851, 22.423], [9.195, 9.95, 20.415], [6.99, 3.284, 18.535], [5.511, 10.419, 18.326], [9.199, 4.699, 20.414], [0.448, 1.847, 22.429], [4.493, 6.578, 14.318], [2.161, 5.026, 18.298], [4.809, 4.078, 16.261], [9.198, 5.952, 21.997], [2.776, 6.218, 16.468], [0.449, 8.535, 20.897], [2.2, 4.698, 20.419], [5.659, 8.323, 11.526], [5.012, 9.578, 13.989], [5.374, 3.53, 10.443], [1.968, 1.118, 16.726], [3.441, 9.827, 11.684], [9.039, 2.492, 16.596], [1.873, 6.485, 12.296], [2.454, 8.68, 13.967], [3.728, 5.261, 15.248], [8.986, 9.649, 13.988], [7.424, 2.093, 17.329], [3.999, 8.103, 12.802], [3.936, 6.209, 18.668]]}, "run_times": ["melt and quench of 2 cells with the learned potential PET-MAD, 64 runs (157 atoms): 2,881 to 5,072 s each on 4 vCPUs (AMD EPYC, Intel Xeon).", "r²SCAN relaxation, 128 runs (157 atoms): 194 to 1,286 s each on 16 vCPUs (AMD EPYC, Intel Xeon).", "HSE06 single point, 4 runs (157 atoms): 409 to 692 s each on 16 vCPUs (AMD EPYC)."]}